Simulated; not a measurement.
{"formula": "Ag8P", "space_group": "I4/mmm", "property": "relaxed structure and formation energy", "method": {"name": "r²SCAN", "program": "dft", "known_error": "On alloys and other crystals with few anions or none in our tests, it missed measured formation enthalpies by 0.05 eV per atom and volumes by 1.5% on average. Its competing phases and elements may have used any of our builds. Put on one zero, their energies agreed within 0.13 meV per atom in nine of ten, but about one magnetic run in fifty ended in another state."}, "notes": ["A learned potential took the relaxation's first steps, and DFT finished it. No distortion of lower symmetry was looked for, except any that an order of spins or orbitals brings, so the crystal may be unstable against one.", "The hull is built from a list of measured and predicted phases of these elements, in the same method. Most of those were relaxed by a learned potential and then loosely by DFT, which in a few left the potential's cell as it was.", "In our tests the cohesive energies of 22 transition metals missed by 0.4 eV per atom on average, and a compound carries its elements' errors in proportion.", "The states at the Fermi level are averaged over about 0.1 eV.", "A label such as Ag1 counts that element's sites, in the structure's order.", "The formation energy is relative to fcc Ag and black P (measured enthalpies usually start from red P or else from white P, which lies higher).", "Our list of phases has no other structure of this formula, so none was compared."], "structure": {"cell": {"a": 8.674, "c": 4.092}, "sites": [["Ag", "8h", 0.3345, 0.3345, 0], ["Ag", "8i", 0.3322, 0, 0], ["P", "2a", 0, 0, 0]], "relaxed_in": "r²SCAN", "before_relaxation": {"source": "a calculated one from the Alexandria database", "space_group": "I4/mmm", "cell": {"a": 8.761, "c": 4.123}, "sites": [["Ag", "8h", 0.3347, 0.3347, 0], ["Ag", "8i", 0.3315, 0, 0], ["P", "2a", 0, 0, 0]]}}, "values": {"formation_energy_eV_per_atom": 0.087, "energy_above_hull_meV_per_atom": 95, "cohesive_energy_eV_per_atom": 2.84, "band_gap_eV": 0.0, "states_at_fermi_level_per_eV_per_atom": 0.27, "unenhanced_sommerfeld_coefficient_mJ_per_K2_per_mol_of_atoms": 0.63, "density_g_per_cm3": 9.64, "volume_Å3_per_atom": 17.11, "magnetic_order": "none", "dimensions_of_bonding": 3, "is_polar": false, "nearest_neighbours_Å": {"Ag–Ag": 2.87, "Ag–P": 2.88}, "neighbours": {"Ag1": "10 Ag at 2.87 to 2.91 Å and 2 P at 2.88 Å", "Ag2": "1 P at 2.88 Å and 11 Ag (4 at 2.89, 6 at 2.90 and 1 at 2.91 Å)", "P": "12 Ag at 2.88 Å [PAg₁₂ cuboctahedron]"}, "lowest_mixture_of_other_formulas": [{"formula": "Ag", "share_of_atoms": 0.859}, {"formula": "Ag3P11", "space_group": "Cm", "share_of_atoms": 0.141, "formation_energy_eV_per_atom": -0.06, "structure_is_from": "the Materials Project"}], "energy_above_that_mixture_meV_per_atom": 95}, "notes_on_the_results": {"notes": ["No lower state came from starting with parallel or opposed spins."]}, "run_times": {"relaxation_and_ground_state": ["The learned potential PET-MAD, first guess at the structure, which DFT may not use (9 atoms): 12 s on 4 vCPUs (AMD EPYC).", "r²SCAN single point, 7 runs: from 9 s (9 atoms, 192 k-points, light settings) to 47 s (18 atoms, 96 k-points, spin-polarised, light settings) on 4 vCPUs (Intel Xeon), summing to 2.7 min.", "r²SCAN single point, 2 runs (18 atoms, 96 k-points, spin-polarised, light settings): 9 to 10 s each on 16 vCPUs (AMD EPYC).", "r²SCAN relaxation, 2 runs (9 atoms, 5 steps): 7 s (320 k-points) and 7 s (648 k-points) on 16 vCPUs.", "r²SCAN single point with band energies (9 atoms, 320 k-points, bands at 150 k-points): 8 s on 16 vCPUs (AMD EPYC).", "Together these used 23 vCPU-minutes."]}}